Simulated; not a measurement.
{"formula": "C14H16CuF6N8O6S2", "space_group": "P-1", "property": "Bader charges", "method": {"name": "r²SCAN+rVV10, with Bader's analysis of the density", "program": "our DFT code", "known_error": "In our tests on over 100 crystals, our DFT code's and VASP's mean charges of an element differed by 0.01 e in the median, and by about 0.3 e at most, in perchlorates, where our DFT code's match a calculation with all the electrons."}, "notes": ["Sites are numbered by element in the order of the structure's list, and are given only where an element's atoms differ by 0.05 e or more.", "A Bader charge is not an oxidation state: in a salt it's usually smaller, and in an alloy it also counts how the atoms share the space.", "Our own script averages the atoms' charges, and gives any maximum of the density on a bond between two like atoms of a non-metal or metalloid to those atoms.", "The remaining notes are on the crystal's structure and ground state.", "Without a U, the gap in r²SCAN+rVV10 of a compound with moments on an open d shell can be several times too narrow.", "r²SCAN+rVV10 can choose the wrong magnetic order, or give one to a crystal that really has none."], "caution": "The crystal's structure or ground state is in some doubt; see the notes after the results.", "structure": {"cell": {"a": 8.231, "b": 8.637, "c": 9.546, "alpha": 111.93, "beta": 92.03, "gamma": 116.87}, "sites": [["Cu", "1a", 0, 0, 0], ["C", "2i", 0.0723, 0.9185, 0.6809], ["C", "2i", 0.1713, 0.0104, 0.5936], ["C", "2i", 0.2444, 0.2049, 0.687], ["C", "2i", 0.2841, 0.6135, 0.3792], ["C", "2i", 0.4297, 0.2309, 0.1083], ["C", "2i", 0.4239, 0.7784, 0.8237], ["C", "2i", 0.4877, 0.0592, 0.2027], ["O", "2i", 0.034, 0.3235, 0.1261], ["O", "2i", 0.074, 0.6439, 0.1953], ["O", "2i", 0.3144, 0.5702, 0.0973], ["N", "2i", 0.0845, 0.0486, 0.8188], ["N", "2i", 0.1908, 0.2219, 0.8203], ["N", "2i", 0.2633, 0.0854, 0.0955], ["N", "2i", 0.302, 0.9832, 0.1543], ["H", "2i", -0.0049, 0.7674, 0.6532], ["H", "2i", 0.1837, 0.9439, 0.4772], ["H", "2i", 0.2191, 0.3457, 0.914], ["H", "2i", 0.1976, 0.8582, 0.1513], ["H", "2i", 0.3273, 0.3307, 0.6683], ["H", "2i", 0.2749, 0.6845, 0.8019], ["H", "2i", 0.4365, 0.3345, 0.0683], ["H", "2i", 0.4577, 1.0085, 0.7504], ["S", "2i", 0.1631, 0.5281, 0.1767], ["F", "2i", 0.1605, 0.5922, 0.4676], ["F", "2i", 0.3675, 0.5143, 0.3876], ["F", "2i", 0.4146, 0.8002, 0.438]], "relaxed_in": "r²SCAN+rVV10", "starting_structure": "a measured one from the Crystallography Open Database"}, "values": {"mean_charges_e": {"Cu": 1.2, "C": 0.52, "O": -1.4, "N": -0.82, "H": 0.22, "S": 3.5, "F": -0.68}, "charges_of_unlike_sites_e": {"C1": 0.47, "C2": 0.0, "C3": 0.44, "C4": 1.81, "C5": 0.48, "C6": 0.0, "C7": 0.44, "N1": -0.78, "N2": -0.86, "N3": -0.78, "N4": -0.86, "H1": 0.12, "H2": 0.11, "H3": 0.53, "H4": 0.53, "H5": 0.12, "H6": 0.11, "H7": 0.11, "H8": 0.13}, "mean_basin_volumes_Å3": {"Cu": 9.9, "C": 9.8, "O": 17.1, "N": 12.0, "H": 5.2, "S": 4.7, "F": 14.8}}, "ground_state": {"method": "r²SCAN+rVV10", "program": "our DFT code", "energy_above_hull_meV_per_atom": 304, "magnetic_order": "ferromagnetic", "kind_of_order_is_decided_in_this_method": false}, "notes_on_the_results": {"notes": ["The basins leave out 3% of the cell, where the density is under 0.001 electrons per bohr³.", "The remaining notes are on the crystal's structure and ground state.", "Its volume ends 8% smaller than in the measured structure from which it began. The calculation leaves out thermal and zero-point expansion.", "The magnetic order is undecided, since the lowest states are too close to rank with confidence. The spins lie 8.2 Å or more apart and hardly couple, so they would be paramagnetic at all but the lowest temperatures."]}, "run_times": {"this_property": ["Our DFT code, r²SCAN+rVV10 single point with Bader charges (53 atoms, 80 k-points, spin-polarised): 2.0 min on 16 vCPUs (AMD EPYC)."]}}